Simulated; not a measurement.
{"formula": "Ba2TiS4", "space_group": "P2_1/m", "property": "point defect", "of": {"defect": "interstitial Ba"}, "method": {"name": "HSE06 supercell at one k-point, with the atoms held where r²SCAN+rVV10 left them after a search in PBEsol, and corrected for its size", "program": "VASP 6.6.1, with our DFT code for the band gap and the permittivities, and pydefect 0.10.1 for the correction"}, "notes": ["Charges from +2 to 0 were calculated, in a supercell of 56 atoms whose images lie 11.5 Å apart. There, at one mean-value k-point, away from Γ, VASP relaxed six defect structures with PBEsol, and then, with r²SCAN+rVV10, the best at each charge that the defect held. A relaxation stops, often at its first step in the second functional, once it is predicted to gain under 4 meV more in the first or 8 meV in the second, and that gain is counted. One that runs out of steps may have up to 50 meV left. The size correction (after Kumagai and Oba) uses a static permittivity of 9.8 to 15.8 by axis.", "Only its likeliest places were calculated, so a lower one may have been missed. Only the nearest neighbours are listed, so longer bonds may be left out.", "The remaining notes are on the crystal's structure and ground state.", "The gap in r²SCAN+rVV10 is typically 20 to 30% too narrow, by our tests."], "caution": "Some of these results are doubtful; see the notes after them.", "values": {"host_band_gap_eV": 3.3, "stable_charges": [2, 1, 0], "further_charges_may_be_stable": true, "transition_levels": [{"charges": "+2/+1", "above_valence_band_eV": 2.54, "below_conduction_band_eV": 0.76}, {"charges": "+1/0", "above_valence_band_eV": null, "below_conduction_band_eV": null}]}, "structure": {"cell": {"a": 6.809, "b": 6.763, "c": 8.972, "beta": 109.54}, "sites": [["Ba", "2e", 0.2054, 0.25, 0.0388], ["Ba", "2e", 0.299, 0.25, 0.5794], ["Ti", "2e", 0.791, 0.25, 0.2116], ["S", "2e", 0.5777, 0.25, 0.3582], ["S", "2e", 0.63, 0.25, 0.9462], ["S", "4f", -0.0097, 0.0059, 0.7241]], "relaxed_in": "r²SCAN+rVV10", "starting_structure": "a calculated one from the Alexandria database"}, "ground_state": {"method": "r²SCAN+rVV10", "program": "our DFT code", "energy_above_hull_meV_per_atom": 0, "magnetic_order": "none"}, "notes_on_the_results": {"notes": ["VASP then ran HSE06 on two of the defect's structures and on the perfect cell, with the atoms held. Those are the states that were stable in r²SCAN or might become so, and the hybrid hasn't tested any other charge. The valence-band top is the perfect cell's highest level, moved by r²SCAN's step from its k-point to the true top, and the gap of 3.3 eV is HSE06's by our DFT code.", "As the Fermi level rises through the gap, the defect's charge goes from +2 to +1, then 0. (+2/+1) lies 2.54 eV above the valence-band top and 0.76 eV below the conduction-band bottom. (+1/0) isn't settled: at a charge of 0, a further electron may well be held like the one before it, but this method can't show by how much. It isn't known whether the defect can turn negative.", "Counting from the valence-band top, the study from r²SCAN+rVV10's energies, in the same gap, has (+2/+1) at 2.46 eV; (+1/0) not settled. That study's energy at a charge of +1 isn't plain r²SCAN's, whose self-interaction tends to spread a carrier. The trapped electron's energy is taken from its orbital, as calculated in the same structure without that carrier.", "At a charge of +2, it has 6 S at 2.87 to 3.39 Å and 1 Ba at 3.33 Å, and one Ba atom has moved 1.1 Å away from it. At a charge of +1, with one unpaired electron and 87% of the atoms' spin on one Ti, it has 6 S at 2.87 to 3.34 Å and 1 Ba at 3.36 Å, and one Ba atom has moved 1.2 Å away from it.", "With self-interaction taken out, the study in r²SCAN traps an electron 0.84 eV from the conduction-band bottom, at a charge of +1. Methods can differ by half an eV or more on such a carrier, even on one structure.", "HSE06 often makes so wide a gap too narrow, by a few tenths of an eV or, in the widest, by over 2 eV, so levels may lie further from one edge or both than is given, and one just inside the true gap may be missed.", "Another form of this crystal is 3 meV per atom lower, so this one may be unstable to a distortion that this supercell can't hold."], "on_the_method": {"known_error": "This sort of defect wasn't checked systematically, but donors' levels deeper than 0.1 eV were 0.3 eV from measured ones on average, and anion vacancies' 0.5 eV."}}, "run_times": {"this_property": ["Our DFT code, r²SCAN single point, 2 runs (14 atoms): 12 s (24 k-points) and 25 s (96 k-points) on 4 vCPUs (AMD EPYC).", "Our DFT code, r²SCAN single point with band energies, 3 runs (14 atoms, 24 k-points): from 9 s (bands at 50 k-points) to 17 s (bands at 86 k-points) on 16 vCPUs (AMD EPYC), summing to 36 s.", "Our DFT code, r²SCAN single point with band energies (14 atoms, 24 k-points, bands at 10 k-points): 15 s on 4 vCPUs (AMD EPYC).", "Our DFT code, HSE06 single point with band energies (14 atoms, 24 k-points, bands at 3 k-points): 2.7 min on 16 vCPUs (AMD EPYC).", "Our DFT code, r²SCAN single point with band energies (14 atoms, 72 k-points, bands at 4 k-points): 21 s on 4 vCPUs (Intel Xeon).", "Our DFT code, r²SCAN DFPT Γ-point phonons, permittivity and Born charges with their ground state (14 atoms, 40 k-points, further k-points of its own for the field's response): 42 s on 16 vCPUs (AMD EPYC).", "pydefect, finite-size charge corrections, 15 runs: 2 to 6 s each on 4 vCPUs, summing to 38 s.", "Its runs, timed or not, include those on the perfect crystal, and the semilocal search for the defect's structures."]}}